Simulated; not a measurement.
{"formula": "CuBSe2", "space_group": "Pna2_1", "property": "elastic stiffness", "method": {"name": "r²SCAN, from the stresses under strains of about 1% with the atoms relaxed, at 0 K", "program": "dft", "known_error": "In our tests of r²SCAN on semiconductors and insulators without moments, the bulk modulus was typically 6% from the measured one (167 crystals), and the shear modulus 4%, mostly too high (57)."}, "notes": ["The constants are the independent ones, in Voigt's notation, with x along a and y in the plane of a and b.", "The first three moduli are a polycrystal's, as Hill's means of Reuss's and Voigt's bounds, and they give the sound speeds and the Debye temperature. The hydrostatic bulk modulus is a single crystal's, in the limit of zero pressure. The minimum conductivity is Cahill's estimate of what vibrations alone would carry in the same solid fully disordered, at high temperature, and isn't the crystal's.", "An elastically stable crystal can still have unstable vibrations.", "The remaining notes are on the crystal's structure and ground state.", "r²SCAN puts Cu's and Ag's filled d levels too high, so such a compound's gap is typically 0.6 to 1.1 eV too narrow, and can close."], "structure": {"cell": {"a": 6.137, "b": 7.381, "c": 5.986}, "sites": [["Cu", "4a", 0.0876, 0.1257, 0], ["B", "4a", 0.0647, 0.6266, 0.0084], ["Se", "4a", 0.0577, 0.6044, 0.6558], ["Se", "4a", 0.1072, 0.144, 0.607]], "relaxed_in": "r²SCAN", "starting_structure": "a calculated one from the Alexandria database"}, "values": {"bulk_modulus_GPa": 96.3, "shear_modulus_GPa": 55.6, "young_modulus_GPa": 140, "poisson_ratio": 0.26, "elastically_stable": true, "elastic_constants_GPa": {"C11": 170, "C12": 66.4, "C13": 45.9, "C22": 172, "C23": 46.3, "C33": 207, "C44": 50.8, "C55": 46.8, "C66": 54.5}, "density_g_per_cm3": 5.69, "hydrostatic_bulk_modulus_GPa": 96.3, "bulk_modulus_bounds_GPa": [96.3, 96.3], "shear_modulus_bounds_GPa": [54.7, 56.5], "universal_anisotropy_index": 0.16, "bulk_over_shear_modulus": 1.73, "young_moduli_along_x_y_z_GPa": [141, 142, 189], "linear_compressibilities_along_x_y_z_per_TPa": [3.62, 3.54, 3.23], "longitudinal_sound_speed_km_per_s": 5.47, "transverse_sound_speed_km_per_s": 3.13, "mean_sound_speed_km_per_s": 3.47, "debye_temperature_K": 403, "minimum_lattice_thermal_conductivity_W_per_m_K": 0.99}, "ground_state": {"method": "r²SCAN", "program": "dft", "energy_above_hull_meV_per_atom": 44, "magnetic_order": "none"}, "run_times": {"this_property": ["r²SCAN relaxation in a fixed cell for the elastic constants, 7 runs (16 atoms, 72 k-points): from 17 s (2 steps) to 35 s (5 steps) on 16 vCPUs, summing to 3.2 min."]}}